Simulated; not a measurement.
{"formula": "La2CuSnS5", "space_group": "Cmc2_1", "property": "Mössbauer parameters", "of": {"nucleus": "119Sn"}, "method": {"name": "r²SCAN", "program": "dft", "known_error": "In our tests its isomer shifts missed 27 measured ones by 0.12 mm/s on average, and its splittings were typically a quarter off, and too large for tin(II)."}, "notes": ["The parameters are for atoms at rest. Velocities are for the γ ray of 23.87 keV. The splitting has the sign of eQVzz, for the excited level's tabulated quadrupole moment Q of −132 mb (Stone, IAEA, INDC(NDS)-0833, 2021).", "The isomer shift is against CaSnO₃ or SnO₂, from the density at the nucleus by a straight line that is fitted to the measured shifts of 27 sites. How well it ranks similar crystals hasn't been tested.", "Spin–orbit coupling is left out, which can move the gradients at and beside Sn. In our tests it moved some heavy elements' by next to nothing, and Bi's in Bi₂Se₃ by over half.", "The remaining notes are on the crystal's structure and ground state.", "r²SCAN puts Cu's and Ag's filled d levels too high, so such a compound's gap is typically 0.6 to 1.1 eV too narrow, and can close."], "values": {"sites": {"Sn": {"isomer_shift_mm_per_s": 2.88, "quadrupole_splitting_mm_per_s": 0.28, "Vzz_1e21_V_per_m2": -3.37, "asymmetry": 0.12, "Vzz_axis": "towards a neighbouring S"}}}, "structure": {"cell": {"a": 3.988, "b": 16.749, "c": 11.839}, "sites": [["La", "4a", 0, 0.1137, 0], ["La", "4a", 0, 0.1214, 0.3832], ["Cu", "4a", 0, 0.4976, 0.7066], ["Sn", "4a", 0, 0.1907, 0.6847], ["S", "4a", 0, 0.0393, 0.6332], ["S", "4a", 0, 0.2911, 0.0279], ["S", "4a", 0, 0.3002, 0.3466], ["S", "4a", 0, 0.3551, 0.6878], ["S", "4a", 0, 0.4972, 0.4008]], "relaxed_in": "r²SCAN", "starting_structure": "a calculated one from the Alexandria database"}, "ground_state": {"method": "r²SCAN", "program": "dft", "energy_above_hull_meV_per_atom": 80, "magnetic_order": "none"}, "notes_on_the_results": {"notes": ["By Löwdin's projections, Sn's valence shell holds 1.60 s and 1.79 p electrons, of which the p orbital along the axis of Vzz holds 0.60 electrons, and the two across it 0.59 each on average. These counts move charge from anions to cations, so they compare only between sites with like neighbours, and to about 0.03 electron. In our tests an imbalance of under 0.2 electron followed the gradient poorly. In a few test crystals an s electron was worth about +3.6 mm/s of shift, and a p electron −0.4."]}, "run_times": {"this_property": ["r²SCAN single point with electric field gradients, 2 runs (18 atoms): 25 s (240 k-points) and 44 s (480 k-points) on 16 vCPUs (AMD EPYC).", "r²SCAN single point (18 atoms, 240 k-points): 38 s on 16 vCPUs (AMD EPYC).", "Together these used 29 vCPU-minutes."]}}